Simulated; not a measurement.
{"formula": "TiTa6W5", "space_group": "Immm", "property": "relaxed structure and formation energy", "method": {"name": "r²SCAN", "program": "dft", "known_error": "On alloys and other crystals with few anions or none in our tests, it missed measured formation enthalpies by 0.05 eV per atom and volumes by 1.5% on average. Its competing phases and elements may have used any of our builds. Put on one zero, their energies agreed within 0.13 meV per atom in nine of ten, but about one magnetic run in fifty ended in another state."}, "notes": ["A learned potential took the relaxation's first steps, and DFT finished it. No distortion of lower symmetry was looked for, except any that an order of spins or orbitals brings, so the crystal may be unstable against one.", "The values with spin–orbit coupling rest on a further run, with no atom moved. All the others leave it out.", "The hull is built from a list of measured and predicted phases of these elements, in the same method. Most of those were relaxed by a learned potential and then loosely by DFT, which in a few left the potential's cell as it was.", "In our tests the cohesive energies of 22 transition metals missed by 0.4 eV per atom on average, and a compound carries its elements' errors in proportion.", "The states at the Fermi level are averaged over about 0.1 eV.", "A label such as Ta1 counts that element's sites, in the structure's order.", "The formation energy is relative to ω-Ti (lower in r²SCAN than its usual form), bcc Ta and bcc W.", "Our list of phases has no other structure of this formula, so none was compared."], "values": {"formation_energy_eV_per_atom": -0.078, "energy_above_hull_meV_per_atom": 13, "cohesive_energy_eV_per_atom": 7.77, "band_gap_eV": 0.0, "states_at_fermi_level_per_eV_per_atom": 0.8, "unenhanced_sommerfeld_coefficient_mJ_per_K2_per_mol_of_atoms": 1.89, "density_g_per_cm3": 16.81, "volume_Å3_per_atom": 16.9, "magnetic_order": "none", "list_of_orders": [{"order": "parallel spins (0.3 μB on Ti)", "energy_meV_per_magnetic_atom": -2.0}, {"order": "no moments", "energy_meV_per_magnetic_atom": 0}], "formation_energy_with_spin_orbit_eV_per_atom": -0.076, "band_gap_with_spin_orbit_eV": 0.0, "states_at_fermi_level_with_spin_orbit_per_eV_per_atom": 0.8, "dimensions_of_bonding": 3, "is_polar": false, "nearest_neighbours_Å": {"Ta–W": 2.78, "Ti–Ta": 2.81}, "neighbours": {"Ti": "8 Ta (4 at 2.81 and 4 at 2.83 Å) and 6 W (4 at 3.19 and 2 at 3.23 Å)", "Ta1": "6 W (4 at 2.78 and 2 at 2.80 Å), 2 Ti at 2.81 Å and 6 Ta (1 at 3.17, 4 at 3.25 and 1 at 3.30 Å)", "Ta2": "7 W at 2.78 to 2.82 Å, 1 Ti at 2.83 Å and 6 Ta (3 at 3.20, 2 at 3.25 and 1 at 3.27 Å)", "W1": "8 Ta (4 at 2.78 and 4 at 2.81 Å), 2 Ti at 3.23 Å and 4 W at 3.24 Å", "W2": "8 Ta (2 at 2.78, 4 at 2.79 and 2 at 2.80 Å) and 6 W (4 at 3.24 and 2 at 3.26 Å)", "W3": "8 Ta (2 at 2.78, 4 at 2.81 and 2 at 2.82 Å), 2 Ti at 3.19 Å and 4 W (2 at 3.24 and 2 at 3.26 Å)"}, "lowest_mixture_of_other_formulas": [{"formula": "TaW", "space_group": "Imma", "share_of_atoms": 0.667, "formation_energy_eV_per_atom": -0.107, "structure_is_from": "OQMD"}, {"formula": "Ta2W", "space_group": "I4/mmm", "share_of_atoms": 0.25, "formation_energy_eV_per_atom": -0.079, "structure_is_from": "Alexandria"}, {"formula": "Ti", "share_of_atoms": 0.083}], "energy_above_that_mixture_meV_per_atom": 13}, "structure": {"cell": {"a": 4.56, "b": 6.47, "c": 13.746}, "sites": [["Ti", "2a", 0, 0, 0], ["Ta", "4h", 0, 0.2452, 0.5], ["Ta", "8l", 0, 0.2526, 0.1684], ["W", "2d", 0.5, 0, 0.5], ["W", "4i", 0, 0, 0.3324], ["W", "4j", 0.5, 0, 0.1627]], "relaxed_in": "r²SCAN", "before_relaxation": {"source": "a calculated one from the Alexandria database", "space_group": "Immm", "cell": {"a": 4.584, "b": 6.501, "c": 13.793}, "sites": [["Ti", "2a", 0, 0, 0], ["Ta", "4h", 0, 0.2464, 0.5], ["Ta", "8l", 0, 0.2522, 0.1682], ["W", "2d", 0.5, 0, 0.5], ["W", "4i", 0, 0, 0.3327], ["W", "4j", 0.5, 0, 0.1631]]}}, "notes_on_the_results": {"notes": ["The relaxed crystal is itself among the listed phases, one from Alexandria.", "This is the lowest state found from 14 collinear starts. The list's distances and energies, per Ti, are from rougher runs with fewer k-points, on the structure relaxed from parallel spins. With the two compared states relaxed and with the full k-points, the lowest of them loses its moments."]}, "run_times": {"relaxation_and_ground_state": ["The learned potential PET-MAD, first guess at the structure, which DFT may not use (12 atoms): 15 s on 4 vCPUs (Intel Xeon).", "r²SCAN single point, 21 runs: from 11 s (12 atoms, 160 k-points, light settings) to 3.6 min (12 atoms, 480 k-points, spin-polarised) on 4 vCPUs, summing to 16 min.", "r²SCAN single point, 2 runs (12 atoms, 480 k-points): 10 s and 49 s (spin-polarised) on 16 vCPUs.", "r²SCAN relaxation, 3 runs (12 atoms): from 54 s (480 k-points, 4 steps) to 3.7 min (192 k-points, spin-polarised, 6 steps) on 4 vCPUs, summing to 5.6 min.", "r²SCAN single point (24 atoms, 80 k-points, spin-polarised, light settings): 5.0 min on 4 vCPUs (Intel Xeon 6975P-C).", "r²SCAN single point (24 atoms, 120 k-points, spin-polarised, light settings): 60 s on 16 vCPUs (AMD EPYC).", "r²SCAN single point with band energies (12 atoms, 240 k-points, bands at 193 k-points): 11 s on 16 vCPUs (AMD EPYC).", "r²SCAN single point with density of states (12 atoms, 135 k-points, 1,080-point k-mesh for the density of states): 27 s on 4 vCPUs (Intel Xeon 6975P-C).", "r²SCAN+SOC single point with density of states (12 atoms, 135 k-points, 1,080-point k-mesh for the density of states): 64 s on 16 vCPUs (AMD EPYC).", "Together these used 2.7 vCPU-hours."]}}